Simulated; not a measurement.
{"formula": "Nb5V5Si6", "space_group": "Pm", "property": "relaxed structure and formation energy", "method": {"name": "r²SCAN", "program": "dft", "known_error": "On magnetic metals in our tests, it missed measured formation enthalpies by 0.08 eV per atom and volumes by 2% on average. Its competing phases and elements may have used any of our builds. Put on one zero, their energies agreed within 0.13 meV per atom in nine of ten, but about one magnetic run in fifty ended in another state."}, "notes": ["A learned potential took the relaxation's first steps, and DFT finished it. No distortion of lower symmetry was looked for, except any that an order of spins or orbitals brings, so the crystal may be unstable against one.", "The hull is built from a list of measured and predicted phases of these elements, in the same method. Most of those were relaxed by a learned potential and then loosely by DFT, which in a few left the potential's cell as it was.", "In our tests the cohesive energies of 22 transition metals missed by 0.4 eV per atom on average, and a compound carries its elements' errors in proportion.", "The states at the Fermi level are averaged over about 0.1 eV.", "A label such as Nb1 counts that element's sites, in the structure's order.", "The formation energy is relative to bcc Nb, bcc V and diamond Si.", "r²SCAN can give a metal moments that are too large, or that the real one lacks, and can choose the wrong order."], "caution": "Some of these results are doubtful; see the notes after them.", "values": {"formation_energy_eV_per_atom": -0.667, "energy_above_hull_meV_per_atom": 26, "cohesive_energy_eV_per_atom": 5.89, "band_gap_eV": 0.0, "states_at_fermi_level_per_eV_per_atom": 0.6, "unenhanced_sommerfeld_coefficient_mJ_per_K2_per_mol_of_atoms": 1.4, "density_g_per_cm3": 6.38, "volume_Å3_per_atom": 14.44, "magnetic_order": "ferromagnetic", "kind_of_order_is_decided_in_this_method": false, "net_moment_μB_per_formula_unit": 1.31, "dimensions_of_bonding": 3, "is_polar": true, "nearest_neighbours_Å": {"V–V": 2.47, "V–Si": 2.5, "Nb–Si": 2.55}, "neighbours": {"Nb1": "5 Si at 2.59 to 2.80 Å, 4 Nb (1 at 2.95, 1 at 3.02 and 2 at 3.05 Å) and 6 V (2 at 3.03, 2 at 3.19 and 2 at 3.21 Å)", "Nb2": "5 Si at 2.55 to 2.70 Å, 4 Nb (1 at 2.95, 2 at 3.03 and 1 at 3.25 Å) and 6 V (2 at 3.01, 2 at 3.08 and 2 at 3.14 Å)", "Nb3": "5 Si at 2.56 to 2.73 Å, 4 V (2 at 3.00 and 2 at 3.10 Å) and 6 Nb at 3.02 to 3.25 Å", "Nb4": "5 Si (2 at 2.60, 1 at 2.61 and 2 at 2.71 Å), 5 Nb (1 at 2.97, 2 at 3.05 and 2 at 3.08 Å) and 5 V (2 at 2.99, 2 at 3.09 and 1 at 3.28 Å)", "Nb5": "5 Si at 2.60 to 2.83 Å, 5 Nb (1 at 2.97 and 4 at 3.03 Å) and 5 V (1 at 3.02, 2 at 3.19 and 2 at 3.20 Å)", "V1": "5 Si (2 at 2.50, 1 at 2.54 and 2 at 2.70 Å), 4 V (2 at 3.00 and 2 at 3.11 Å) and 6 Nb at 3.02 to 3.28 Å", "V2": "3 V (1 at 2.47, 1 at 2.48 and 1 at 3.00 Å), 6 Si (1 at 2.54, 1 at 2.55 and 4 at 2.56 Å) and 5 Nb at 3.01 to 3.21 Å", "V3": "3 V (1 at 2.47, 1 at 2.48 and 1 at 3.11 Å), 6 Si at 2.52 to 2.59 Å and 5 Nb at 2.99 to 3.20 Å", "Si1 and Si2": "4 V at 2.52 to 2.56 Å, 5 Nb at 2.57 to 2.83 Å and 2 Si at 2.81 to 2.88 Å", "Si3": "6 V (2 at 2.54, 2 at 2.57 and 2 at 2.70 Å), 3 Nb (1 at 2.55, 1 at 2.56 and 1 at 2.59 Å) and 2 Si at 2.85 Å", "Si4 and Si5": "5 V at 2.50 to 2.56 Å, 4 Nb at 2.60 to 2.73 Å and 2 Si at 2.85 to 2.88 Å", "Si6": "5 V (1 at 2.54, 2 at 2.56 and 2 at 2.59 Å), 4 Nb (1 at 2.61, 1 at 2.72 and 2 at 2.80 Å) and 2 Si at 2.81 Å"}, "lowest_mixture_of_other_formulas": [{"formula": "NbVSi", "space_group": "Pnma", "share_of_atoms": 0.637, "formation_energy_eV_per_atom": -0.712, "structure_is_from": "OQMD"}, {"formula": "Nb2V3Si4", "space_group": "P2_1/c", "share_of_atoms": 0.225, "formation_energy_eV_per_atom": -0.653, "structure_is_from": "Alexandria"}, {"formula": "Nb4V2Si5", "space_group": "Ibam", "share_of_atoms": 0.138, "formation_energy_eV_per_atom": -0.678, "structure_is_from": "the Materials Project"}], "energy_above_that_mixture_meV_per_atom": 26}, "structure": {"cell": {"a": 7.21, "b": 4.944, "c": 7.399, "beta": 118.85}, "sites": [["Nb", "1a", 0, 0, 0], ["Nb", "1a", 0.2229, 0, 0.7549], ["Nb", "1a", 0.477, 0, 0.2559], ["Nb", "1b", 0.2211, 0.5, 0.2553], ["Nb", "1b", 0.4414, 0.5, 0.0037], ["V", "1b", 0.9652, 0.5, 0.7487], ["V", "2c", 0.5532, 0.2504, 0.6696], ["V", "2c", 0.8874, 0.2504, 0.3327], ["Si", "1a", 0.2213, 0, 0.4055], ["Si", "1a", 0.6314, 0, 0.0018], ["Si", "1a", 0.8206, 0, 0.6009], ["Si", "1b", 0.2143, 0.5, 0.6032], ["Si", "1b", 0.6301, 0.5, 0.4122], ["Si", "1b", 0.8151, 0.5, 0.9971]], "relaxed_in": "r²SCAN", "before_relaxation": {"source": "a calculated one from the Alexandria database", "space_group": "Amm2", "cell": {"a": 4.983, "b": 12.631, "c": 7.451}, "sites": [["Nb", "2a", 0, 0, 0], ["Nb", "4d", 0, 0.115, 0.3669], ["Nb", "4e", 0.5, 0.1235, 0.1226], ["V", "2b", 0.5, 0, 0.5107], ["V", "8f", 0.2522, 0.1679, 0.749], ["Si", "2a", 0, 0, 0.6535], ["Si", "2b", 0.5, 0, 0.8423], ["Si", "4d", 0, 0.2036, 0.0455], ["Si", "4e", 0.5, 0.1952, 0.4495]]}}, "notes_on_the_results": {"notes": ["The crystal's relaxation began in space group Amm2 with 16 atoms in the primitive cell, and didn't keep that symmetry.", "Another structure of this formula, one from Alexandria in space group Amm2, lies 1 meV per atom above the crystal, which counts as a tie, and has nearly the same volume.", "The magnetic order is undecided, since the lowest states are too close to rank with confidence."]}, "run_times": {"relaxation_and_ground_state": ["The learned potential PET-OMat, first guess at the structure, which DFT may not use (16 atoms): 11 s on 4 vCPUs (AMD EPYC).", "r²SCAN single point, 2 runs (16 atoms): 19 s (175 k-points, light settings) and 30 s (54 k-points, spin-polarised) on 4 vCPUs (AMD EPYC).", "r²SCAN single point, 18 runs (spin-polarised): from 14 s (16 atoms, 160 k-points, light settings) to 79 s (32 atoms, 216 k-points) on 16 vCPUs (AMD EPYC), summing to 11 min.", "r²SCAN relaxation, 3 runs: from 24 s (16 atoms, 150 k-points, 8 steps) to 2.8 min (32 atoms, 100 k-points, spin-polarised, 11 steps) on 16 vCPUs (AMD EPYC), summing to 3.8 min.", "r²SCAN single point with band energies (16 atoms, 384 k-points, bands at 312 k-points, spin-polarised): 1.8 min on 16 vCPUs (AMD EPYC).", "Together these used 4.5 vCPU-hours."]}}